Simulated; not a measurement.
{"formula": "LiYCl4", "space_group": "I4_1/a", "property": "spin–orbit splittings at the band edges", "method": {"name": "r²SCAN with spin–orbit coupling", "program": "dft", "known_error": "In our tests on 11 semiconductors with no atom heavier than tellurium, r²SCAN's split-off energies were typically 5% under the measured ones (in Carrier and Wei, arXiv:cond-mat/0403409), while its gaps are usually too narrow, and its spin splittings have had only one test against measurement (Sakano et al., arXiv:1205.3005)."}, "notes": ["The bands, and so the gap, were made self-consistent with spin–orbit coupling, with no atom moved.", "The crystal has an inversion, which with time reversal keeps every level twofold, so no band's spins are split.", "Coordinates of k are in the reciprocal axes of the conventional cell.", "The remaining notes are on the crystal's structure and ground state.", "The gap of a halide in r²SCAN is typically 25 to 35% too narrow, by our tests."], "structure": {"origin_choice": 2, "cell": {"a": 6.427, "c": 13.097}, "sites": [["Li", "4a", 0, 0.25, 0.125], ["Y", "4b", 0, 0.25, 0.625], ["Cl", "16f", 0.1717, 0.034, 0.7958]], "relaxed_in": "r²SCAN", "starting_structure": "a calculated one from the Open Quantum Materials Database"}, "values": {"r²SCAN_gap_without_the_coupling_eV": 5.0, "r²SCAN_gap_with_the_coupling_eV": 5.0, "valence_top_at": "near k = (0.17, 0.17, 1)", "conduction_bottom_at": "near k = (0, 0, 0.83)", "valence_spin_splitting_meV": 0, "valence_spin_splitting_coefficient_α_eV_Å": 0, "conduction_spin_splitting_meV": 0, "conduction_spin_splitting_coefficient_α_eV_Å": 0}, "ground_state": {"method": "r²SCAN", "program": "dft", "energy_above_hull_meV_per_atom": 10, "magnetic_order": "none"}, "notes_on_the_results": {"notes": ["Without the coupling, neither edge is a threefold level that lies clear of the other bands, so no split-off energy is given.", "The remaining notes are on the crystal's structure and ground state.", "An estimate puts this formula's other structure higher. It rests on a stored DFT result in the DFT code's r²SCAN+rVV10, shifted by a fit to the scale of the DFT code's r²SCAN. Only the shift depends on a structure that a learned potential relaxed."]}, "run_times": {"this_property": ["r²SCAN+SOC single point with band energies (12 atoms, 32 k-points, with a search for the band edges over many further k-points): 5 s on 16 vCPUs (AMD EPYC)."]}}